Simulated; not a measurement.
{"reaction": "AsH2(NCO) → AsH2 + NCO", "what": "Loss of NCO from (isocyanato)arsine as a radical, in the gas", "ligands": {"NCO": "isocyanato"}, "about": "Each species is calculated as one uncharged molecule in vacuum, in its lowest form found, whatever its form in a real solid, liquid or vapour. Molecules are chosen to fill series, and some have never been made.", "series": ["Loss of NCO from MH2(NCO) as a radical, in the gas", "Loss of X from AsH2X as a radical, in the gas", "Loss of NCO from As(NCO)Z2 as a radical, in the gas"], "method": {"program": "The DFT code, in Gaussian basis sets, with all electrons and scalar relativity (X2C).", "structures": "Shapes, conformers and spins were searched with the learned potential OrbMol-v2. The lowest few of each spin were then relaxed in PBE0-D3(BJ), which also gave the harmonic vibrations. That used x2c-TZVPPall on C and H, and the energies' basis on other atoms.", "energies": "Single points on those structures, each with a search for lower electronic states, in x2c-TZVPPall (quadruple zeta from K on) with added diffuse functions, and with no counterpoise correction. Open shells are unrestricted, and so is a singlet where that lowers it. Each species has the spin that is lowest in ωB97M-V, which is the main method. ωB97M(2) is a double hybrid.", "CCSD(T)": "On restricted Hartree–Fock orbitals, in x2c-TZVPPall, plus MP2's change on going to x2c-QZVPPall with added diffuse functions. Hf to Hg instead have cc-pwCVTZ-PP and cc-pwCVQZ-PP, with core potentials. The valence is correlated, with any shells just under it, and the rest is frozen. It isn't extrapolated to a complete basis.", "thermal_terms": "An ideal gas at 1 bar, of rigid rotors with PBE0-D3(BJ)'s unscaled harmonic vibrations. The entropy of modes under about 100 cm⁻¹ is damped by Grimme's formula. Only one conformer counts, so entropies and free energies of floppy molecules are rough. All the methods share these terms, and the spin–orbit shift.", "charges_and_bond_orders": "Intrinsic charges and spin populations come from the DFT code's own form of intrinsic atomic orbitals, and bond orders are Wiberg–Mayer indices in similar orbitals.", "spin_orbit_coupling": "Only degenerate radicals' first-order lowering is counted, from their PBE0 orbitals, or for a free atom from the DFT code's built-in PBE atom."}, "check_against_measurements": "This reaction counts as unchecked, as the check had too few cases like it. On 36 measured main-group bond enthalpies (nearly all to H, halogens or alkyls, and none of them to Ga or In), ωB97M-V is off by a mean of 10 kJ/mol (3.1%), and passes the marks that were set beforehand.", "check_of_the_search": "Of 139 random reactions that were searched again, with 2.5 times the effort and other random starts, 0 of 263 species and 2 of 32 saddles came out over 4 kJ/mol lower. The largest fall in a barrier was 41 kJ/mol (13%). The reaction enthalpies moved by a mean of 0.1 kJ/mol (0.04%). That leaves out 1 whose repeat hadn't ended.", "products_less_reactants": {"enthalpy_at_298_K_kJ_per_mol": {"ωB97M-V": 305.7, "PBE0-D3(BJ)": 309.4, "r²SCAN-D4": 297.1, "ωB97M(2)": 315.7, "CCSD(T)": 304.5}, "agreement": "The 5 values agree on its sign. They span 19 kJ/mol, or 6% of ωB97M-V's.", "its_parts_kJ_per_mol": {"ωB97M-V electronic energy": 319.3, "spin–orbit shift": -0.5, "PBE0-D3(BJ) zero-point energy": -17.4, "heating to 298 K": 4.4}, "PBE0-D3(BJ)_entropy_at_298_K_J_per_mol_K": 148, "ωB97M-V_Gibbs_energy_at_1_bar_kJ_per_mol": {"298 K": 262, "500 K": 230, "700 K": 199}, "D3(BJ)_dispersion's_part_of_PBE0's_value_kJ_per_mol": 5.3}, "the_broken_bond_in_PBE0-D3(BJ)": {"ligand": "NCO", "distances_Å": {"As–N": 1.851}, "bond_order": 0.82, "relaxed_force_constant_N_per_m": 278, "ligand's_intrinsic_charge_e": -0.41, "ligand's_Bader_charge_e": -0.61, "electronic_energy_to_part_the_unrelaxed_fragments_kJ_per_mol": 325, "their_relaxation_afterwards_kJ_per_mol": {"the rest": 0, "the ligand": -3}}, "ceilings_on_the_rate": {"method": "A rough ceiling, as no path was searched: the equilibrium constant, times the rate at which the two products would rejoin if every collision of hard spheres 5 Å across did so, and at most kT/h. A barrier to rejoining, a change of spin or the need to line up makes the real rate lower, perhaps by powers of ten. It's the forward rate alone, in the high-pressure limit, so a small molecule at a reactor's pressure can be far slower, and a surface far faster. The rates aren't checked against measurements, and an error of 10 kJ/mol changes one 8-fold at 300 °C. The methods share their entropies, whose error can be tenfold too, and isn't in the spread.", "200 °C": {"log10_of_the_rate_per_s": {"ωB97M-V": -16.0, "PBE0-D3(BJ)": -16.4, "r²SCAN-D4": -15.1, "ωB97M(2)": -17.1, "CCSD(T)": -15.9}, "spread_across_methods_in_powers_of_ten": 2.1, "in_ωB97M-V": {"set_by": "the products' parting", "ΔH_kJ_per_mol": 306, "log10_of_the_prefactor_of_exp(−ΔH/RT)_per_s": 17.7}}, "300 °C": {"log10_of_the_rate_per_s": {"ωB97M-V": -10.1, "PBE0-D3(BJ)": -10.5, "r²SCAN-D4": -9.3, "ωB97M(2)": -11.0, "CCSD(T)": -10.0}, "spread_across_methods_in_powers_of_ten": 1.7, "in_ωB97M-V": {"set_by": "the products' parting", "ΔH_kJ_per_mol": 305, "log10_of_the_prefactor_of_exp(−ΔH/RT)_per_s": 17.7}}, "400 °C": {"log10_of_the_rate_per_s": {"ωB97M-V": -6.0, "PBE0-D3(BJ)": -6.3, "r²SCAN-D4": -5.3, "ωB97M(2)": -6.8, "CCSD(T)": -5.9}, "spread_across_methods_in_powers_of_ten": 1.4, "in_ωB97M-V": {"set_by": "the products' parting", "ΔH_kJ_per_mol": 305, "log10_of_the_prefactor_of_exp(−ΔH/RT)_per_s": 17.7}}}, "species": [{"species": "AsH2(NCO)", "name": "(isocyanato)arsine", "formula": "CH2AsNO", "spin": "singlet", "starts_relaxed": {"by the learned potential": 24, "by DFT, until clearly higher": 3}, "in_PBE0-D3(BJ)": {"bonds_to_the_centre": [{"ligand": "H", "count": 2, "distances_Å": {"As–H": 1.522}, "bond_order": 0.97, "relaxed_force_constant_N_per_m": 274, "ligand's_intrinsic_charge_e": -0.01}, {"ligand": "NCO", "count": 1, "distances_Å": {"As–N": 1.851}, "bond_order": 0.82, "relaxed_force_constant_N_per_m": 278, "ligand's_intrinsic_charge_e": -0.41}], "angles_degrees": {"H–As–H": [91], "H–As–N": [94]}, "centre's_charge_e": {"intrinsic": 0.43, "Bader": 1.14}, "dipole_moment_D": 2.78, "highest_filled_level_eV": -7.8, "orbital_gap_eV": 6.74, "zero_point_energy_kJ_per_mol": 76.3, "entropy_at_298_K_J_per_mol_K": 309, "strongest_harmonic_infrared_bands_[cm⁻¹,km/mol]": [[493, 51], [816, 25], [2180, 139], [2188, 101], [2354, 1475]], "atoms_Å": "As 0.000 0.000 0.000; H 0.526 0.639 1.277; H 1.419 -0.186 -0.519; O -1.972 2.603 -2.174; C -1.159 2.074 -1.528; N -0.263 1.612 -0.872"}}, {"species": "AsH2", "name": "arsenic dihydride", "formula": "H2As", "spin": "doublet", "⟨S²⟩_in_ωB97M-V": 0.753, "starts_relaxed": {"by the learned potential": 8, "by DFT, until clearly higher": 3}, "in_PBE0-D3(BJ)": {"bonds_to_the_centre": [{"ligand": "H", "count": 2, "distances_Å": {"As–H": 1.523}, "bond_order": 1.0, "relaxed_force_constant_N_per_m": 280, "ligand's_intrinsic_charge_e": -0.01}], "angles_degrees": {"H–As–H": [91]}, "centre's_charge_e": {"intrinsic": 0.02, "Bader": 0.55}, "centre's_intrinsic_spin_population": 1.05, "dipole_moment_D": 0.19, "highest_filled_level_eV": -6.86, "orbital_gap_eV": 3.76, "zero_point_energy_kJ_per_mol": 32.2, "entropy_at_298_K_J_per_mol_K": 225, "strongest_harmonic_infrared_bands_[cm⁻¹,km/mol]": [[1001, 18], [2181, 99], [2194, 110]], "atoms_Å": "As 0.000 0.000 0.000; H -0.343 -0.314 1.450; H 1.233 -0.890 0.081"}}, {"species": "NCO", "name": "the neutral radical of the isocyanato ligand", "formula": "CNO", "smiles": "[N]=C=O", "spin": "doublet", "⟨S²⟩_in_ωB97M-V": 0.764}], "run_times": ["search over shapes, conformers and spins, with the learned potential OrbMol-v2, 3 runs (3 to 6 atoms): 10 to 25 s each on 4 vCPUs (AMD EPYC, Intel Xeon).", "PBE0-D3(BJ) relaxations and vibrations, in the DFT code, 3 runs (3 to 6 atoms): 29 to 176 s each on 4 vCPUs (AMD EPYC, Intel Xeon).", "single points in four functionals, with PBE0's charges and bond orders, in the DFT code, 3 runs (3 to 6 atoms): 12 to 46 s each on 4 vCPUs (AMD EPYC).", "CCSD(T) in a triple-zeta basis, and MP2 in a quadruple-zeta one, in the DFT code (6 atoms): 19 s on 8 vCPUs (AMD EPYC).", "CCSD(T) in a triple-zeta basis, and MP2 in a quadruple-zeta one, in the DFT code, 2 runs (3 atoms): 5 to 20 s each on 4 vCPUs (AMD EPYC).", "PBE0-D3(BJ) single points of the two unrelaxed fragments, in the DFT code (3 atoms): 8 s on 4 vCPUs (AMD EPYC)."]}